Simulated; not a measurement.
{"formula": "Cu2ZnSiSe4", "space_group": "Pmn2_1", "property": "spin–orbit splittings at the band edges", "method": {"name": "r²SCAN with spin–orbit coupling", "program": "dft", "known_error": "In our tests on 11 semiconductors with no atom heavier than tellurium, r²SCAN's split-off energies were typically 5% under the measured ones (in Carrier and Wei, arXiv:cond-mat/0403409), while its gaps are usually too narrow, and its spin splittings have had only one test against measurement (Sakano et al., arXiv:1205.3005)."}, "notes": ["The bands, and so the gap, were made self-consistent with spin–orbit coupling, with no atom moved.", "The remaining notes are on the crystal's structure and ground state.", "r²SCAN puts Cu's and Ag's filled d levels too high, so such a compound's gap is typically 0.6 to 1.1 eV too narrow, and can close."], "caution": "Some of these results are doubtful; see the notes after them.", "values": {"r²SCAN_gap_without_the_coupling_eV": 0.92, "r²SCAN_gap_with_the_coupling_eV": 0.9, "valence_top_at": "Γ", "conduction_bottom_at": "Γ", "valence_spin_splitting_meV": 0, "valence_spin_splitting_coefficient_α_eV_Å": 0.06, "conduction_spin_splitting_meV": 0, "conduction_spin_splitting_coefficient_α_eV_Å": 0.07}, "measured": ["The measured band gap is about 2.35 eV, a direct gap, at room temperature, by electrolyte electroreflectance, on a single crystal, taken here to be of the form with space group Pmn2_1 (Levcenco et al., Journal of Alloys and Compounds, 2011).", "A measured gap includes the effects of vibrations and of spin–orbit coupling, which usually narrow it, and an optical one is lower again by the exciton's binding. Where the gap is indirect, a value that isn't said to be direct or indirect may be the lowest direct gap.", "Measured: band gap 2.15 eV (wurtz-stannite, indirect, E perpendicular to c, extrapolated to 0 K).", "Measured: band gap 2.2 eV (orthorhombic, wurtzite-derived)."], "structure": {"cell": {"a": 7.738, "b": 6.772, "c": 6.452}, "sites": [["Cu", "4b", 0.2478, 0.1732, 0], ["Zn", "2a", 0, 0.3484, 0.4899], ["Si", "2a", 0, 0.6688, 0.99], ["Se", "2a", 0, 0.3494, 0.8726], ["Se", "2a", 0, 0.6813, 0.3472], ["Se", "4b", 0.2399, 0.8369, 0.8704]], "relaxed_in": "r²SCAN", "starting_structure": "a calculated one from the Materials Project"}, "ground_state": {"method": "r²SCAN", "program": "dft", "energy_above_hull_meV_per_atom": 4, "magnetic_order": "none"}, "notes_on_the_results": {"notes": ["r²SCAN's gap with the coupling, 0.90 eV, is well under HSE06's with spin–orbit coupling, 1.66, which can make the spin splittings many times too large.", "Without the coupling, neither edge is a threefold level that lies clear of the other bands, so no split-off energy is given.", "Spins at the valence edge: the band's two branches lie within 1 meV of each other. Near Γ they part by 2αk, with a linear coefficient α of 0.06 eV Å along [1 0 0] and next to nothing across it. The spins mix Rashba's pattern with Dresselhaus's. Their component along any one axis makes up at most 87% of their squared length, with each direction of k weighted by its splitting squared.", "Spins at the conduction edge: the band's two branches lie within 1 meV of each other. Near Γ they part by 2αk, with a linear coefficient α of 0.07 eV Å along [1 0 0] and next to nothing across it. The spins turn the opposite way to k as k goes round the point, in Dresselhaus's pattern. Their component along any one axis makes up at most 77% of their squared length, with each direction of k weighted by its splitting squared."]}, "run_times": {"this_property": ["r²SCAN+SOC single point with band energies (16 atoms, 48 k-points, with a search for the band edges): 8.8 min on 16 vCPUs (AMD EPYC)."]}}